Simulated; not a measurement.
{"formula": "Sc2O3", "space_group": "Ia-3", "property": "a dopant's or impurity's charge states, levels and formation energy", "of": {"defect": "As on Sc's site", "site": ["Sc", "8a", 0, 0, 0]}, "series": ["Guests on Sc's site in Sc2O3 (Ia-3)", "As on Sc's site in different crystals"], "results": {"r²SCAN": {"method": {"name": "r²SCAN supercell at one k-point, searched from several starting structures in PBEsol, corrected for its size, and set against HSE06's band edges, with the energies of the states that are stable or nearly so from a larger supercell of 160 atoms", "program": "VASP 6.6.1 for the supercells and the alignment of the band edges, and our DFT code for the host's permittivities, gap in HSE06 and competing phases, with our own scripts for the search, the relaxations and the size correction", "known_error": "As it's run here, against 16 measured levels of s and p elements on a site (12 in Si or Ge), this method was 0.09 eV off on average, or 7% of the gap (34% at worst), where guessing mid-gap is 31% off. That passed our mark. It gave no value for 2 more. The tests of the method as it's run here weren't blind: the calculation, and our rules for which values count, were refined after results on those cases had been seen, though nothing was fitted to them. Formation energies were checked only for 8 interstitial 3d metals in Si, and were 0.43 eV (16%) from measured ones on average, and mostly too low.", "formation_energies": "They are VASP's, all raised by 0.11 eV, which is our DFT code's difference from it on single points at a charge of +2, each with its own elements. That is because VASP's PAW files here are lighter."}, "values": {"host_band_gap_in_HSE06_eV": 5.69, "stable_charges": [2, 0], "further_charges_may_be_stable": true, "transition_levels": [{"charges": "+2/0", "above_valence_band_eV": 2.93, "below_conduction_band_eV": 2.77}], "formation_energy_with_fermi_level_at_valence_band_top_eV": {"+2": -4.44, "+1": -1.02, "0": 1.41}, "formation_energy_with_fermi_level_in_mid_gap_eV": 1.25, "growth_for_these_energies": {"favours_the_defect": "most", "chemical_potentials_from_elements_at_0_K_eV": {"As": -0.18, "Sc": -6.67}, "in_equilibrium_with": ["solid Sc₃As₅O₁₂ (structure by analogy)"]}, "capture_of_a_carrier": {"charge_before": 1, "captures": "electron", "zero_phonon_line_eV": 3.26, "relaxation_energy_eV": 1.24, "mean_phonon_energy_meV": 58, "huang_rhys_factor": 21.3, "classical_barrier_to_nonradiative_capture_eV": 0.82, "emission_peak_if_radiative_eV": 2.02, "emission_width_at_300_K_eV": 0.7}}, "bader_charges": {"method": "Bader's partition of r²SCAN's density in our DFT code, on VASP's structures and spins, in units of e. They are usually much smaller than formal charges.", "by_the_cell's_charge": {"+2": {"guest": 2.85, "atom_that_it_replaces": 2.1, "nearest_neighbours": [{"element": "O", "count": 6, "mean_charge": -1.33, "in_the_perfect_crystal": -1.4}]}, "0": {"guest": 1.76, "atom_that_it_replaces": 2.1, "nearest_neighbours": [{"element": "O", "count": 6, "mean_charge": -1.34, "in_the_perfect_crystal": -1.4}]}}}, "second_code": {"method": "Our DFT code repeated the stable states in r²SCAN as single points on VASP's structures and spins, with its own PAW files and its own energies of the elements. It then searched each for a lower electronic state, with the spin free and the atoms held. The structures, the band edges, any change in a larger supercell and any hydrogen-like estimate are taken from the first calculation, so those aren't checked.", "levels_above_valence_band": {"(+2/0)": {"VASP_eV": 2.93, "dft_eV": 2.92, "difference_as_percent_of_the_gap": -0.2}}, "formation_energy_from_the_elements_in_mid_gap": {"VASP_eV": 7.63, "dft_eV": 7.74, "difference_as_percent": 1.4}, "search_by_charge": {"+2": "It found no state more than 0.05 eV lower.", "0": "It found no state more than 0.05 eV lower."}}, "g0w0": {"method": "Our DFT code ran G₀W₀ from r²SCAN, without spin–orbit coupling, on the host's own cell, with a k-mesh of 2×2×2, and on the defect's closed shells, with the supercell's 80 sites and one k-point. A closed shell's quasiparticle gives the level with the atoms held, and our own code corrects that for the cell's size, taking its charge as a point. VASP's energy of the relaxation that follows is added where an electron leaves, and subtracted where one arrives. A level that takes several electrons at once is the mean of its steps. These levels weren't converged in the cell's size or checked against measurements, and a d or f level can depend strongly on the functional from which G₀W₀ starts.", "host's_gap_eV": 6.34, "levels": {"(+2/0)": {"r²SCAN's_level_as_percent_of_HSE06's_gap": 51, "G₀W₀'s_level_above_its_valence_band_eV": 3.27, "as_percent_of_its_gap": 52, "steps": [{"from_charge": 2, "to_charge": 1, "G₀W₀'s_level_with_the_atoms_held_eV": 5.0, "r²SCAN's_relaxation_energy_eV": 1.06, "change_in_a_larger_supercell_eV": 0.03}, {"from_charge": 0, "to_charge": 1, "G₀W₀'s_level_with_the_atoms_held_eV": 1.45, "r²SCAN's_relaxation_energy_eV": 1.14, "change_in_a_larger_supercell_eV": -0.01}]}}}}, "HSE06": {"method": {"name": "HSE06 supercell at one k-point, with the atoms relaxed from where r²SCAN left them after a search in PBEsol, and corrected for its size, with r²SCAN's changes of energy in a larger supercell of 160 atoms", "program": "Our DFT code, after the semilocal runs in VASP 6.6.1, with our own scripts for the search, the relaxations and the size correction", "known_error": "As it's run here, against 18 measured levels of s and p elements on a site (13 in Si or Ge), this method was 0.08 eV off on average, or 9% of the gap (36% at worst), and mostly too high, where guessing mid-gap is 32% off. That passed our mark. The tests of the method as it's run here weren't blind: the calculation, and our rules for which values count, were refined after results on those cases had been seen, though nothing was fitted to them."}, "values": {"host_band_gap_eV": 5.71, "stable_charges": [2, 0], "further_charges_may_be_stable": true, "transition_levels": [{"charges": "+2/0", "above_valence_band_eV": 3.0, "below_conduction_band_eV": 2.71}]}}, "DD-RSH-CAM": {"method": {"name": "DD-RSH-CAM supercell at one k-point, with the atoms relaxed from where r²SCAN left them after a search in PBEsol, and corrected for its size, with r²SCAN's changes of energy in a larger supercell of 160 atoms", "program": "Our DFT code, after the semilocal runs in VASP 6.6.1, with our own scripts for the search, the relaxations and the size correction", "known_error": "As it's run here, against 16 measured levels of s and p elements on a site (13 in Si or Ge), this method was 0.10 eV off on average, or 10% of the gap (42% at worst), and mostly too high, where guessing mid-gap is 31% off. That passed our mark. It gave no value for 2 more. The tests of the method as it's run here weren't blind: the calculation, and our rules for which values count, were refined after results on those cases had been seen, though nothing was fitted to them."}, "values": {"host_band_gap_eV": 7.28, "stable_charges": [2, 0], "further_charges_may_be_stable": true, "transition_levels": [{"charges": "+2/0", "above_valence_band_eV": 3.93, "below_conduction_band_eV": 3.35}]}}}, "agreement": "The functionals r²SCAN, HSE06 and DD-RSH-CAM agree that this defect can turn positive (a donor level), and that it is stable at a charge of +2 and 0. A level counts here however deep it is, and needn't dope the crystal. Further charges may be stable in each. The one level that can be compared is (+2/0): r²SCAN, HSE06 and DD-RSH-CAM put it 51%, 53% and 54% of the way up their gaps, and differ by 3% of the gap. These results aren't independent: the hybrids start from r²SCAN's structures and spins, or from each other's, and try no other charge, and r²SCAN takes HSE06's band edges.", "formation_energy_from_the_elements_in_mid_gap": {"about": "The guest comes from its element at 0 K, and any atom that it replaces returns to its own, so no compound limits their chemical potentials. The Fermi level is in the middle of HSE06's gap, and each method has its own lowest charge there. The elements have r²SCAN's structures and magnetic orders in each method, but for weak moments and moves worth under 0.05 eV, and any change that r²SCAN found in a larger supercell is added in each. Unless it's noted otherwise, the r²SCAN and rev-vdW-DF2 values are VASP's, shifted by our DFT code's difference from it on single points in r²SCAN. The HSE06 value comes from the same code and supercells as its levels, with no dispersion forces. The rev-vdW-DF2 value comes from single points in VASP on r²SCAN's structures and spins, at each charge within 0.5 eV of the lowest in r²SCAN. HSE06's and rev-vdW-DF2's formation energies haven't been checked against measurements. The charge in mid-gap is +2 in r²SCAN, +2 in HSE06, 0 in rev-vdW-DF2. HSE06's value rests on elemental Sc, and a hybrid is poorly suited to a metal with partly filled d bands.", "r²SCAN": {"program": "VASP, shifted towards our DFT code", "charge": 2, "energy_eV": 7.74}, "HSE06": {"program": "our DFT code", "charge": 2, "energy_eV": 7.47, "by_charge_with_fermi_level_at_valence_band_top_eV": {"+2": 1.76, "0": 7.77}}, "rev-vdW-DF2": {"program": "VASP, shifted towards our DFT code", "charge": 0, "energy_eV": 7.11}, "agreement": {"on_the_sign": "they agree", "spread_eV": 0.63, "spread_as_percent_of_the_mean_size": 8}}, "explaining_quantities": {"about": "These are for the first supercell, and the charges that came out stable, except those whose energy is only an estimate. Each functional relaxes from the last one's structure, and stops once it's predicted to gain under 8 meV more (16 in r²SCAN, after its first step), so distances may be a few hundredths of an Å off its own minimum, or still the last one's. One k-point can split bonds that should be equal, by as much as 6% for a soft centre in a narrow gap, and so a splitting of that size doesn't show a real distortion. A guest's move off its site may be false too. Orbitals are Kohn–Sham ones at the supercell's one k-point, which misses the band edges, and count from that functional's own valence-band top with no correction for the cell's charge, so they aren't transition levels. The nearest atoms needn't all be bonded.", "host_band_edges_on_r²SCAN's_structure_with_the_mean_potentials_aligned": {"r²SCAN": {"valence_band_top_eV": 0.0, "conduction_band_bottom_eV": 4.45}, "HSE06": {"valence_band_top_eV": -0.68, "conduction_band_bottom_eV": 5.02}}, "host_static_permittivity_in_r²SCAN_principal_values": [15.6, 15.6, 15.6], "r²SCAN": {"moments_and_shares": "within VASP's atomic spheres", "nearest_atoms_of_the_replaced_atom_Å": {"O": [2.12, 2.12, 2.12, 2.12, 2.12, 2.12]}, "by_charge": {"+2": {"nearest_atoms_Å": {"O": [1.87, 1.87, 1.87, 1.87, 1.87, 1.87]}, "guest_off_its_site_Å": 0.01, "largest_move_of_a_host_atom_Å": 0.28, "the_cell's_moment_μB": 0, "highest_filled_orbital": {"eV": -0.14, "percent_on_the_guest": 0}, "lowest_empty_orbital": {"eV": 3.67, "percent_on_the_guest": 21}}, "0": {"nearest_atoms_Å": {"O": [1.98, 1.99, 1.99, 2.31, 2.33, 2.33]}, "guest_off_its_site_Å": 0.14, "largest_move_of_a_host_atom_Å": 0.17, "the_cell's_moment_μB": 0, "highest_filled_orbital": {"eV": 1.25, "percent_on_the_guest": 24}, "lowest_empty_orbital": {"eV": 4.67, "percent_on_the_guest": 1}}}}, "HSE06": {"moments_and_shares": "Hirshfeld's and Voronoi's, in our DFT code", "nearest_atoms_of_the_replaced_atom_Å": {"O": [2.12, 2.12, 2.12, 2.12, 2.12, 2.12]}, "by_charge": {"+2": {"nearest_atoms_Å": {"O": [1.86, 1.87, 1.86, 1.87, 1.87, 1.87]}, "guest_off_its_site_Å": 0.0, "largest_move_of_a_host_atom_Å": 0.28, "the_cell's_moment_μB": 0, "highest_filled_orbital": {"eV": -0.15, "percent_on_the_guest": 0}, "lowest_empty_orbital": {"eV": 4.98, "percent_on_the_guest": 15}}, "0": {"nearest_atoms_Å": {"O": [1.88, 1.88, 1.89, 2.51, 2.51, 2.52]}, "guest_off_its_site_Å": 0.26, "largest_move_of_a_host_atom_Å": 0.3, "the_cell's_moment_μB": 0, "highest_filled_orbital": {"eV": 1.35, "percent_on_the_guest": 26}, "lowest_empty_orbital": {"eV": 5.94, "percent_on_the_guest": 2}}}}, "DD-RSH-CAM": {"moments_and_shares": "Hirshfeld's and Voronoi's, in our DFT code", "nearest_atoms_of_the_replaced_atom_Å": {"O": [2.12, 2.12, 2.12, 2.12, 2.12, 2.12]}, "by_charge": {"+2": {"nearest_atoms_Å": {"O": [1.85, 1.85, 1.85, 1.85, 1.85, 1.85]}, "guest_off_its_site_Å": 0.0, "largest_move_of_a_host_atom_Å": 0.3, "the_cell's_moment_μB": 0, "highest_filled_orbital": {"eV": -0.15, "percent_on_the_guest": 0}, "lowest_empty_orbital": {"eV": 6.5, "percent_on_the_guest": 13}}, "0": {"nearest_atoms_Å": {"O": [1.84, 1.85, 1.86, 2.57, 2.58, 2.6]}, "guest_off_its_site_Å": 0.31, "largest_move_of_a_host_atom_Å": 0.34, "the_cell's_moment_μB": 0, "highest_filled_orbital": {"eV": 1.64, "percent_on_the_guest": 30}, "lowest_empty_orbital": {"eV": 7.45, "percent_on_the_guest": 9}}}}}, "structure": {"host": {"relaxed_in": "r²SCAN", "relaxed_by": "our DFT code", "cell": {"a": 9.834}, "sites": [["Sc", "8a", 0, 0, 0], ["Sc", "24d", 0.2859, 0, 0.25], ["O", "48e", 0.0955, 0.1415, 0.6312]], "starting_structure": "a measured one from the Crystallography Open Database"}, "defect_in_r²SCAN": {"supercell_vectors_Å": [[0.0, 0.0, -9.834], [0.0, 9.834, 0.0], [9.834, 0.0, 0.0]], "the_16_nearest_atoms_from_the_guest_by_charge_Å": {"+2": [["O", 0.73, -1.22, -1.2], ["O", 1.2, -0.73, 1.23], ["O", -1.24, -1.19, 0.74], ["O", -0.74, 1.23, 1.19], ["O", -1.2, 0.75, -1.22], ["O", 1.22, 1.21, -0.74], ["Sc", 2.46, -2.08, -0.02], ["Sc", 0.01, -2.46, 2.09], ["Sc", 2.08, 0.03, -2.47], ["Sc", -2.1, -0.01, 2.47], ["Sc", -0.03, 2.48, -2.09], ["Sc", -2.47, 2.1, 0.02], ["Sc", -2.47, -2.8, -0.05], ["Sc", 2.81, 0.06, 2.47], ["Sc", -0.05, -2.46, -2.81], ["Sc", 2.46, 2.82, 0.05]], "0": [["O", 0.84, -1.38, -1.15], ["O", 1.33, 1.22, -0.84], ["O", -1.29, 0.85, -1.26], ["O", 1.29, -1.09, 1.58], ["O", -1.51, -1.37, 1.11], ["O", -1.1, 1.45, 1.46], ["Sc", 2.08, -0.05, -2.38], ["Sc", -0.05, 2.43, -2.02], ["Sc", 2.41, -2.16, 0.15], ["Sc", -2.52, 2.07, 0.13], ["Sc", -0.07, -2.5, 2.22], ["Sc", -2.16, -0.03, 2.56], ["Sc", 2.41, 2.76, 0.13], ["Sc", -0.07, -2.51, -2.7], ["Sc", -2.87, -0.07, -2.34], ["Sc", 2.75, -0.06, 2.58]]}}}, "notes": {"on all the methods": ["Charges from +2 to 0 were calculated, in a supercell of 80 atoms whose images lie 9.8 Å apart. There, at one mean-value k-point, away from Γ, VASP relaxed 40 defect structures with PBEsol, and then, with r²SCAN, the best at each charge that the defect held. A relaxation stops, often at its first step in the second functional, once it is predicted to gain under 4 meV more in the first or 8 meV in the second (16 after its first step), and that gain is counted. One that runs out of steps may have up to 50 meV left. The size correction (after Kumagai and Oba) uses a static permittivity of 15.6. Of the structures in PBEsol, 12 began from random distortions on the reported site, at charges of +2, +1 and 0. Where PBEsol left other forms near the best there, the lowest few were relaxed in r²SCAN too. Last, three in PBEsol began from the best structure of a nearby charge. That stage found no clearly lower state that is counted. Each of two sites of Sc had its own search through the charges. The numbers here are for the site Sc1, on which the defect costs least in r²SCAN, to within 0.05 eV, at a charge of 0.", "No run was made at a negative charge, since the search stops where PBEsol shows no level of the defect's own for more electrons, so such a state isn't ruled out.", "The levels on the other site are only for information, and are from r²SCAN's energies in the first supercell, counted from HSE06's valence-band top. On Sc2 it costs 0.17 eV more in mid-gap, and has (+2/0) at 2.75 eV.", "Only the nearest neighbours are listed, so longer bonds may be left out.", "An element's sites are numbered in the order in which the structure lists them.", "Every value leaves out spin–orbit coupling, which in r²SCAN hardly changes the host's gap.", "The host was relaxed with its symmetry kept. On a coarser k-mesh that both codes took, VASP's gap with the supercell's PAW files differs from our DFT code's in HSE06 by −0.010 eV (−0.2%), and in DD-RSH-CAM by +0.015 eV (+0.2%).", "DD-RSH-CAM's share of exact exchange comes from the electronic permittivity in r²SCAN, and wasn't made self-consistent. Fitted to the screening in the random-phase approximation on r²SCAN's bands, its inverse range is 1.45 Å⁻¹.", "The search can still miss a lower structure. In 91 settled defects of a random sample, twelve further random starting structures at each charge that they held lowered the least energy at some Fermi level by over 0.1 eV in 11, in r²SCAN's first supercell. The median of those falls was 0.4 eV (17% of the gap), and the largest 1.9 eV. Counting unstable charges too, 27 of 424 states fell by over 0.1 eV. This record's values include no such further random structures.", "To scale any error here, 0.1 eV is 1.8% of this crystal's gap in HSE06. The tests and other runs of ours that the methods' notes cite mostly used earlier builds of the programs."], "on r²SCAN": ["Aligned by the mean electrostatic potential, HSE06's valence-band top lies 0.68 eV below r²SCAN's, and its conduction-band bottom 0.57 eV above r²SCAN's, whose gap is 4.45 eV with the supercell's settings. Unless it is said below, a deep level stays put while those edges move, so its depth changes by that edge's shift.", "With r²SCAN, VASP also relaxed the states that are stable or nearly so in a larger supercell, of 160 atoms whose images lie 13.9 Å apart, and corrected them likewise. That changed their energies by −0.04 eV at +2, −0.01 eV at +1 and −0.02 eV at 0. The results include those changes, while the structures and the relaxation that follows a capture are the first cell's. Any other charge takes the change of the nearest one that was repeated. Counting from the valence-band top, the first cell alone gave (+2/0) at 2.92 eV.", "The level (+2/0) takes more than one electron at once (negative U), and there the charge +1 lies 0.50 eV higher.", "At a charge of +2, it has 6 O at 1.87 Å, where Sc had 6 O at 2.12 Å. At a charge of 0, it has 6 O at 1.98 to 2.33 Å, where Sc had 6 O at 2.12 Å.", "At a charge of +1 the defect can capture an electron from the conduction-band bottom, which frees 3.26 eV. The atoms then move, by 2.5 amu^½ Å in mass-weighted distance, and give 1.24 eV to phonons, so the emission peaks at 2.02 eV. Of that relaxation, 0.31 eV is the correction for the cell's size, mostly for the ions' polarisation beyond it. The motion and its forces are only those within the cell. By the forces that set off that motion, the phonons' mean energy is 58 meV, and so the Huang–Rhys factor is 21. That makes the band 0.63 eV wide at half its height in the cold, and 0.70 eV at 300 K. The two states' parabolas cross 0.82 eV up, which is the classical barrier to capture without light. Any error in HSE06's gap passes into these energies. This capture is at the level (+1/0), 2.43 eV above the valence-band top and 3.26 eV below the conduction-band bottom. That isn't among the levels above, since the state at a charge of +1 misses being stable by 0.50 eV where it comes nearest. In that state, with one unpaired electron, it has 6 O at 2.01 Å, where Sc had 6 O at 2.12 Å. Stiff modes rule the phonons' mean energy, so the Huang–Rhys factor is a lower bound. In our tests of an earlier version of this method in GaN, emission peaks were 0.15 to 0.9 eV too low, or 4 to 26% of its gap.", "O₂ is taken as no richer than at 1000 K and 1 bar, and all else is at 0 K. With the Fermi level less than 2.22 eV above the valence-band top its energy is below zero, so it would form until it had pushed the Fermi level back.", "HSE06 often makes so wide a gap too narrow, by a few tenths of an eV or, in the widest, by over 2 eV, so levels may lie further from one edge or both than is given, and one just inside the true gap may be missed. The edges' error also passes into the formation energies of charged states, and of those with a shallow or localised carrier.", "The chemical potentials rest on energies at 0 K in r²SCAN, by our DFT code, of the elements, the host and any competing phases, each relaxed within its symmetry and searched for lower magnetic states in small cells. Those phases were picked from lists of known and predicted crystals by earlier calculations and learned potentials' estimates, so one may have been missed. Unmeasured cells that seem to be only the host with a little of the guest weren't counted.", "The formation energy depends only on the difference between the two chemical potentials, and other pairs may give the same.", "The potentials depend on a compound of which our lists have no measured structure. If it isn't really so stable, the defect would usually cost less."], "on HSE06": ["Our DFT code then relaxed the perfect cell and three of the defect's structures in HSE06, on the same lattice. The perfect cell's atoms moved by up to 0.01 Å, which gained 0.01 eV, and the defect's structures were given the same moves beforehand. The valence-band top and the gap of 5.71 eV are HSE06's by our DFT code for the crystal's own cell, whose atoms were relaxed likewise, but on a k-mesh and with its symmetry kept. That widened the gap by 0.02 eV.", "At each structure's end our DFT code searched for a lower electronic state, with the net spin free. The atoms were held in that search, so it can miss a state that is lower only once they have moved. For the states that count it found none more than 0.03 eV lower.", "With r²SCAN, VASP also relaxed the states that are stable or nearly so in a larger supercell, of 160 atoms whose images lie 13.9 Å apart, and corrected them likewise. That changed their energies by −0.04 eV at +2, −0.01 eV at +1 and −0.02 eV at 0. HSE06 wasn't run in that cell, and its energies at those charges are given the same changes. Any other charge takes the change of the nearest one that was repeated.", "As the Fermi level rises through the gap, the defect's charge goes from +2 to 0. (+2/0) lies 3.00 eV above the valence-band top and 2.71 eV below the conduction-band bottom. It takes more than one electron at once (negative U), and there the charge +1 lies 0.68 eV higher. No negative state was found to be stable in the gap.", "Counting from the valence-band top, the study from r²SCAN's energies, in HSE06's gap of 5.69 eV on r²SCAN's structure, has (+2/0) at 2.93 eV.", "At a charge of +2, it has 6 O at 1.87 Å, where Sc had 6 O at 2.12 Å. At a charge of 0, it has 3 O at 1.88 Å, where Sc had 6 O at 2.12 Å (of which 3 O are now 2.51 Å away), and lies 0.3 Å off the site.", "The defect's own relaxation in HSE06 gained 0.02 eV at +2, 0.01 eV at +1 and 0.12 eV at 0.", "HSE06 often makes so wide a gap too narrow, by a few tenths of an eV or, in the widest, by over 2 eV, so levels may lie further from one edge or both than is given, and one just inside the true gap may be missed."], "on DD-RSH-CAM": ["Our DFT code then relaxed the perfect cell and three of the defect's structures in DD-RSH-CAM, on the same lattice. The perfect cell's atoms moved by up to 0.01 Å, which gained 0.05 eV, and the defect's structures were given the same moves beforehand. The valence-band top and the gap of 7.28 eV are DD-RSH-CAM's by our DFT code for the crystal's own cell, whose atoms were relaxed likewise, but on a k-mesh and with its symmetry kept. That widened the gap by 0.05 eV. DD-RSH-CAM's share of exact exchange falls from 100% at short range to 24% at long range, which is the inverse of the crystal's electronic permittivity, and is half way between at 0.3 Å.", "At each structure's end our DFT code searched for a lower electronic state, with the net spin free. The atoms were held in that search, so it can miss a state that is lower only once they have moved. For the states that count it found none more than 0.03 eV lower.", "With r²SCAN, VASP also relaxed the states that are stable or nearly so in a larger supercell, of 160 atoms whose images lie 13.9 Å apart, and corrected them likewise. That changed their energies by −0.04 eV at +2, −0.01 eV at +1 and −0.02 eV at 0. DD-RSH-CAM wasn't run in that cell, and its energies at those charges are given the same changes. Any other charge takes the change of the nearest one that was repeated.", "As the Fermi level rises through the gap, the defect's charge goes from +2 to 0. (+2/0) lies 3.93 eV above the valence-band top and 3.35 eV below the conduction-band bottom. It takes more than one electron at once (negative U), and there the charge +1 lies 0.88 eV higher. No negative state was found to be stable in the gap.", "Counting from the valence-band top, the study from r²SCAN's energies, in HSE06's gap of 5.7 eV, has (+2/0) at 2.93 eV. That puts (+2/0) 2.77 eV below HSE06's conduction-band bottom.", "At a charge of +2, it has 6 O at 1.85 Å, where Sc had 6 O at 2.12 Å. At a charge of 0, it has 3 O at 1.85 Å, where Sc had 6 O at 2.12 Å (of which 3 O are now 2.57 to 2.60 Å away), and lies 0.3 Å off the site.", "The defect's own relaxation in DD-RSH-CAM gained 0.05 eV at +2, 0.02 eV at +1 and 0.28 eV at 0.", "In our tests on oxides of Zn, Cd or main-group metals, DD-RSH-CAM's gap was usually wider than the measured one, in nine of them by 0.7 eV on average. So this gap may be too wide, and levels may lie nearer one edge or both than is given."]}, "run_times": ["HSE06 single point, with a search for lower states, in our DFT code (80 atoms): 18 s on one H200.", "HSE06 relaxation, with a search for lower states, in our DFT code (80 atoms): 15 s on one H200.", "HSE06 band edges of the host in our DFT code (40 atoms): 44 s on 16 vCPUs (AMD EPYC).", "HSE06 relaxation of the host's own cell in our DFT code (40 atoms): 368 s on 8 vCPUs (Intel Xeon).", "HSE06 band edges of the host in our DFT code (40 atoms): 79 s on 8 vCPUs (AMD EPYC).", "HSE06 relaxation, with a search for lower states, in our DFT code, 3 runs (80 atoms): 444 to 828 s each on 8 vCPUs (AMD EPYC).", "DD-RSH-CAM single point, with a search for lower states, in our DFT code (80 atoms): 509 s on 8 vCPUs (AMD EPYC).", "DD-RSH-CAM relaxation, with a search for lower states, in our DFT code, 4 runs (80 atoms): 453 to 1,043 s each on 8 vCPUs (AMD EPYC, Intel Xeon).", "DD-RSH-CAM band edges of the host in our DFT code, 2 runs (40 atoms): 67 to 193 s each on 16 vCPUs (AMD EPYC, Intel Xeon).", "DD-RSH-CAM relaxation of the host's own cell in our DFT code (40 atoms): 847 s on 8 vCPUs (Intel Xeon).", "HSE06 single point of a reference in our DFT code, 2 runs (2 atoms): 34 to 57 s each on 8 vCPUs (AMD EPYC).", "r²SCAN single point, with a search for lower states, in our DFT code, 3 runs (80 atoms): 40 to 55 s each on 8 vCPUs (AMD EPYC).", "r²SCAN single point of a reference in our DFT code, 2 runs (2 atoms): 6 to 11 s each on 8 vCPUs (AMD EPYC).", "G₀W₀ of the host in our DFT code (40 atoms): 17 s on 16 vCPUs (AMD EPYC).", "G₀W₀ of a doped supercell in our DFT code, 2 runs (80 atoms): 1,171 to 1,177 s each on 16 vCPUs (Intel Xeon)."]}